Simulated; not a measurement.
{"material": "I4/mcm V₅Si₃(110) on P-3m1 Sb₂Te(0001)", "family": "joints between two conductors", "design": {"substrate": "Sb2Te", "film": "V5Si3", "fit": 1}, "method": "One abrupt interface between two stoichiometric slabs in vacuum, at 0 K, with the film strained to the substrate. Indices are on the axes of each space group's standard setting. Each crystal was relaxed beforehand in r²SCAN+rVV10 in VASP. The learned potential PET-MAD ranked its faces and endings, and with D3 chose the arrangement, and but for magnetic metals and some other magnets set the film's thinning and inner displacements and each slab's far face, which DFT holds as they are. r²SCAN+rVV10 in our DFT code (PAW, 480 eV, dipole correction) relaxed up to 6 Å on each side of the interface, and the same atoms of each slab alone, for up to three pairs of endings. The values are those of the pair with the highest work of separation less the cost of its two cuts, which is the potential's less what the bare slabs gain in DFT.", "check_against_measurements": {"summary": "The works were compared with published values for 30 pairs. The 6 pairs of solid elements, whose values rest on estimated surface energies, were 0.27 J/m² off (root mean square), but the 24 of a metal on a carbide, nitride or boride, mostly measured as liquid drops and then raised by 28% (the median by which the solid metals' calculated surface energies exceed their liquids' measured surface tensions), were 1.3 J/m² too high on average, and their differences hardly beat predicting none (1.15 against 1.26 J/m²). The work functions of 41 faces, nearly all of elements, were 0.31 eV off, and 0.11 eV too low on average. Works between other compounds, and the distance, are unchecked. About a fifth of the library was added after this comparison: most of its magnets, ordered alloys and semimetals, every crystal of over 24 atoms, and those with Pr, Nd or a noble gas.", "properties": {"work of separation": {"bar": "missed, with an error in a change of 1.18 J/m², against a bar of 0.45 and 1.44 for predicting no change", "least_change_taken_as_resolved": "1.45 J/m²"}, "contact potential": {"bar": "missed, with an error in a change of 0.41 eV, against a bar of 0.30 and 0.82 for predicting no change", "least_change_taken_as_resolved": "0.45 eV"}}}, "warnings": ["Nothing tests how far the two crystals would react in time, or whether this interface could be grown. Other faces, endings or oxygen contents can give very different values."], "caution": "Some of these results are doubtful; see the notes after them.", "substrate": {"formula": "Sb2Te", "space_group": "P-3m1", "lattice_lengths_A": [4.316, 4.316, 17.768], "face": "(0001)", "cells_in_the_ending": 1, "outer_planes_before_relaxing": "Te, Sb at 1.7 Å", "on_the_relaxed_bare_face": "each element's outermost atom lies at a depth of 0.0 Å for Te and 1.7 Å for Sb", "bare_work_function_eV": 4.4}, "film": {"formula": "V5Si3", "space_group": "I4/mcm", "lattice_lengths_A": [9.34, 9.34, 4.69], "face": "(110)", "cells_in_the_ending": 1, "outer_planes_before_relaxing": "V₂Si, V₂ at 1.0 Å, V₂Si₂ at 2.3 Å", "on_the_relaxed_bare_face": "each element's outermost atom lies at a depth of 0.0 Å for Si and 0.1 Å for V", "note": "The lattice lengths are the unstrained crystal's, and the bare levels the strained film's.", "bare_work_function_eV": 4.34}, "fit": "5 cells of V₅Si₃(110) on 9 of Sb₂Te(0001), with [1-1-5] along [11-20], in 145.2 Å² and 241 atoms; the film is strained by −2.0% and −4.4% in the plane and +2.0% along its normal", "values": {"work_of_separation_J_per_m2": 2.36, "shortest_distance_across_A": 2.6, "contact_potential_eV": -0.06}, "standard_errors": {"contact_potential_eV": 0.08}, "definitions": {"work_of_separation_J_per_m2": "The energy to part the interface into two relaxed slabs, with the film still strained.", "shortest_distance_across_A": "The shortest distance between an atom of the substrate and one of the film.", "contact_potential_eV": "The film's work function less the substrate's, on the bare faces that join.", "standard_errors": "Rough allowances for tied endings, a field in a slab, charge in r²SCAN's bands or a semimetal's gap on the k-mesh. They aren't statistical, and leave out the method's own error."}, "search": ["the learned potential PET-MAD, with D3's dispersion, relaxed 48 placings of 6 pairs of endings, and has a work of separation of 2.56 J/m² for this one", "Sb₂Te ends, before relaxing and in one cell of its face, in Te, Sb at 1.7 Å", "V₅Si₃ ends, before relaxing and in one cell of its face, in V₂Si, V₂ at 1.0 Å, V₂Si₂ at 2.3 Å"], "other_endings": ["in the same DFT with Sb₂Te ending in Sb, Sb at 1.5 Å, which ranks 0.35 J/m² behind: contact potential −0.01 eV and work of separation 2.00 J/m², with a bare work function of 4.35 eV for Sb₂Te and V–Sb nearest across (its joined cell's furthest atom, of Sb, moved 1.63 Å; less sure, for a rearranged joined cell)", "in the same DFT with Sb₂Te ending in Sb, Sb at 1.5 Å and V₅Si₃ ending in Si, V₂Si at 1.0 Å, V₂ at 2.0 Å (the cut goes through a plane of Si₂, and leaves it partly filled, with Si), which ranks 0.79 J/m² behind: contact potential +0.54 eV and work of separation 1.63 J/m², with a bare work function of 4.35 eV for Sb₂Te, a bare work function of 4.89 eV for V₅Si₃ and Si–Sb nearest across (its joined cell's furthest atom, of Sb, moved 2.81 Å; less sure, for a rearranged joined cell and a rearranged bare slab)"], "bonding": "shortest distance across 2.60 Å (V–Te, the film's atom first); contacts within 1.17 times their covalent radii and 0.7 Å of both atoms' shortest: V–Te 20.7 per nm² at 2.60–2.93 Å, V–Sb 3.4 per nm² at 2.70–3.17 Å, Si–Sb 1.4 per nm² at 2.78–2.88 Å, Si–Te 1.4 per nm² at 2.83–2.87 Å", "structure": {"cell_A": [[12.947, 0.0, 0.0], [-6.474, 11.213, 0.0], [0.0, 0.0, 43.2]], "symbols": "Sb Sb Sb Sb Te Sb Te Sb Te Sb Sb Sb Sb Te Sb Te Sb Te Sb Sb Sb Sb Te Sb Te Sb Te Sb Sb Sb Sb Te Sb Te Sb Te Sb Sb Sb Sb Te Sb Te Sb Te Sb Sb Sb Sb Te Sb Te Sb Te Sb Sb Sb Sb Te Sb Te Sb Te Sb Sb Sb Sb Te Sb Te Sb Te Sb Sb Sb Sb Te Sb Te Sb Te Si Si V V Si V V V V Si Si V V Si V V Si Si V V Si V V V V Si Si V V Si V V Si Si V V Si V V V V Si Si V V Si V V Si Si V V Si V V V V Si Si V V Si V V Si Si V V Si V V V V Si Si V V Si V V Si Si V V Si V V V V Si Si V V Si V V Si Si V V Si V V V V Si Si V V Si V V Si Si V V Si V V V V Si Si V V Si V V Si Si V V Si V V V V Si Si V V Si V V Si Si V V Si V V V V Si Si V V Si V V", "substrate_atoms": 81, "positions_from_the_learned_potential_A": [[0.0, 0.0, 6.63], [0.01, 2.5, 8.14], [2.15, 1.24, 10.44], [0.0, 0.0, 11.96], [0.0, 2.49, 14.51], [2.16, 1.25, 16.2], [6.42, 11.16, 18.13], [0.69, 3.54, 21.58], [4.06, 1.06, 22.87], [-2.15, 3.74, 6.63], [-2.15, 6.24, 8.14], [-0.0, 4.98, 10.44], [-2.16, 3.74, 11.96], [-2.16, 6.23, 14.51], [0.0, 4.98, 16.2], [-2.12, 3.7, 18.19], [-2.24, 6.43, 19.93], [0.88, 6.72, 22.84], [-4.31, 7.48, 6.63], [-4.31, 9.97, 8.14], [-2.16, 8.72, 10.44], [-4.32, 7.48, 11.96], [-4.32, 9.97, 14.51], [-2.16, 8.72, 16.2], [8.64, 7.41, 18.19], [-4.31, 10.43, 19.79], [-1.81, 8.87, 21.68], [4.32, 0.0, 6.63], [4.32, 2.5, 8.14], [6.47, 1.24, 10.44], [4.32, 0.0, 11.96], [4.32, 2.49, 14.51], [6.47, 1.25, 16.2], [-2.08, 11.16, 18.07], [2.87, 2.02, 20.28], [7.43, 3.14, 22.8], [2.16, 3.74, 6.63], [2.16, 6.24, 8.14], [4.31, 4.98, 10.44], [2.16, 3.74, 11.96], [2.16, 6.23, 14.51], [4.32, 4.98, 16.2], [2.12, 3.77, 18.03], [2.22, 6.84, 19.91], [4.19, 4.83, 21.82], [0.0, 7.48, 6.63], [0.01, 9.97, 8.14], [2.15, 8.72, 10.44], [0.0, 7.48, 11.96], [0.0, 9.97, 14.51], [2.16, 8.72, 16.2], [-0.03, 7.54, 18.19], [1.1, 11.02, 21.82], [4.41, 8.53, 22.88], [8.64, 0.0, 6.63], [8.64, 2.5, 8.14], [10.79, 1.24, 10.44], [8.63, 0.0, 11.96], [8.63, 2.49, 14.51], [10.79, 1.25, 16.2], [2.15, 11.2, 18.05], [8.6, 2.46, 19.69], [11.7, 1.55, 21.71], [6.48, 3.74, 6.63], [6.48, 6.24, 8.14], [8.63, 4.98, 10.44], [6.47, 3.74, 11.96], [6.47, 6.23, 14.51], [8.63, 4.98, 16.2], [6.49, 3.67, 18.24], [6.9, 6.38, 21.79], [-2.72, 4.82, 22.76], [4.32, 7.48, 6.63], [4.32, 9.97, 8.14], [6.47, 8.72, 10.44], [4.32, 7.48, 11.96], [4.32, 9.97, 14.51], [6.47, 8.72, 16.2], [4.39, 7.42, 18.07], [3.13, 9.62, 20.4], [-5.6, 10.06, 22.77], [4.06, 1.03, 36.57], [-4.35, 11.12, 36.57], [2.13, 2.15, 35.44], [0.82, 4.4, 35.44], [3.42, 4.4, 35.53], [2.28, 6.38, 34.52], [4.56, 2.42, 34.53], [4.37, 4.94, 33.17], [2.47, 3.85, 33.17], [2.56, 1.4, 33.15], [0.39, 5.15, 33.15], [4.56, 2.42, 31.79], [2.27, 6.37, 31.79], [3.42, 4.4, 30.91], [0.83, 4.4, 30.83], [2.13, 2.15, 30.83], [-4.35, 11.12, 29.8], [4.06, 1.03, 29.8], [4.05, 3.27, 28.78], [2.75, 5.51, 28.78], [1.46, 3.27, 28.68], [0.31, 5.25, 27.79], [2.6, 1.28, 27.8], [2.41, 3.82, 26.42], [4.39, 4.96, 26.49], [4.46, 2.51, 26.46], [2.28, 6.24, 26.44], [2.57, 1.29, 25.12], [0.3, 5.22, 25.09], [1.51, 3.27, 24.12], [2.86, 5.55, 24.15], [4.15, 3.34, 24.17], [-1.12, 5.52, 36.57], [9.89, 4.39, 36.57], [-3.05, 6.63, 35.44], [-4.35, 8.88, 35.44], [-1.76, 8.88, 35.53], [-2.9, 10.86, 34.52], [-0.62, 6.9, 34.53], [-0.81, 9.43, 33.17], [-2.71, 8.33, 33.17], [-2.62, 5.88, 33.15], [-4.79, 9.64, 33.15], [-0.62, 6.9, 31.79], [-2.9, 10.86, 31.79], [-1.76, 8.88, 30.91], [-4.35, 8.88, 30.83], [-3.05, 6.64, 30.83], [9.89, 4.4, 29.8], [-1.11, 5.51, 29.8], [-1.1, 7.76, 28.78], [-2.4, 10.01, 28.78], [-3.69, 7.76, 28.73], [-4.84, 9.74, 27.82], [-2.55, 5.78, 27.81], [-2.74, 8.31, 26.5], [-0.77, 9.46, 26.46], [-0.65, 7.02, 26.43], [-2.82, 10.77, 26.44], [-2.54, 5.85, 25.17], [-4.77, 9.7, 25.21], [-3.75, 7.72, 24.23], [-2.52, 9.95, 24.13], [-1.2, 7.73, 24.12], [6.65, 10.0, 36.57], [4.72, 8.88, 36.57], [4.72, 11.12, 35.44], [9.89, 2.16, 35.44], [-0.47, 2.15, 35.53], [-1.61, 4.13, 34.52], [0.68, 0.17, 34.53], [0.48, 2.7, 33.17], [11.53, 1.61, 33.17], [5.15, 10.37, 33.15], [9.45, 2.91, 33.15], [0.67, 0.17, 31.79], [-1.61, 4.13, 31.79], [-0.46, 2.15, 30.91], [9.89, 2.15, 30.83], [4.72, 11.12, 30.83], [4.71, 8.88, 29.8], [6.65, 10.0, 29.8], [0.18, 1.02, 28.77], [-1.12, 3.28, 28.76], [10.55, 1.04, 28.7], [9.4, 3.01, 27.8], [5.21, 10.26, 27.8], [11.47, 1.56, 26.4], [0.51, 2.72, 26.4], [0.58, 0.26, 26.43], [-1.58, 4.0, 26.41], [5.25, 10.23, 24.96], [9.37, 3.06, 24.94], [10.46, 0.99, 24.15], [-1.12, 3.2, 24.08], [0.14, 1.01, 24.11], [7.95, 3.28, 36.57], [6.01, 2.15, 36.57], [6.01, 4.39, 35.44], [4.71, 6.64, 35.44], [7.3, 6.64, 35.53], [6.16, 8.62, 34.52], [8.45, 4.66, 34.53], [8.25, 7.19, 33.17], [6.35, 6.09, 33.17], [6.44, 3.64, 33.15], [4.27, 7.4, 33.15], [8.44, 4.66, 31.79], [6.16, 8.62, 31.79], [7.3, 6.64, 30.91], [4.71, 6.64, 30.83], [6.01, 4.39, 30.83], [6.01, 2.15, 29.8], [7.95, 3.27, 29.8], [7.95, 5.51, 28.78], [6.65, 7.76, 28.78], [5.35, 5.52, 28.72], [4.21, 7.5, 27.81], [6.49, 3.54, 27.82], [6.33, 6.07, 26.52], [8.29, 7.2, 26.53], [8.4, 4.75, 26.42], [6.22, 8.52, 26.43], [6.44, 3.56, 25.21], [4.21, 7.41, 25.24], [5.42, 5.55, 24.22], [6.69, 7.75, 24.12], [7.96, 5.53, 24.12], [2.77, 7.76, 36.57], [0.83, 6.63, 36.57], [0.83, 8.87, 35.44], [-0.47, 11.13, 35.44], [2.12, 11.12, 35.53], [7.46, 1.89, 34.52], [3.27, 9.14, 34.53], [9.55, 0.46, 33.17], [1.17, 10.58, 33.17], [1.26, 8.12, 33.15], [5.57, 0.67, 33.15], [3.26, 9.14, 31.79], [7.45, 1.89, 31.79], [2.12, 11.12, 30.91], [-0.47, 11.12, 30.83], [0.83, 8.88, 30.83], [0.83, 6.64, 29.8], [2.77, 7.76, 29.8], [2.78, 10.0, 28.78], [7.96, 1.04, 28.79], [0.19, 10.01, 28.7], [5.52, 0.77, 27.81], [1.33, 8.03, 27.81], [1.13, 10.56, 26.44], [9.59, 0.49, 26.47], [3.23, 9.28, 26.44], [7.54, 1.81, 26.47], [1.34, 8.08, 25.13], [5.56, 0.76, 25.15], [0.11, 9.97, 24.15], [7.93, 0.99, 24.22], [2.67, 10.02, 24.16]], "relaxed_positions_A": [[0.0, 0.0, 6.63], [0.01, 2.5, 8.14], [2.15, 1.24, 10.44], [0.0, 0.0, 11.96], [0.0, 2.49, 14.51], [2.16, 1.25, 16.2], [6.42, 11.19, 18.12], [0.68, 3.53, 21.54], [4.1, 1.09, 22.88], [-2.15, 3.74, 6.63], [-2.15, 6.24, 8.14], [-0.0, 4.98, 10.44], [-2.16, 3.74, 11.96], [-2.16, 6.23, 14.51], [0.0, 4.98, 16.2], [-2.13, 3.72, 18.18], [-2.22, 6.41, 19.86], [0.86, 6.73, 22.85], [-4.31, 7.48, 6.63], [-4.31, 9.97, 8.14], [-2.16, 8.72, 10.44], [-4.32, 7.48, 11.96], [-4.32, 9.97, 14.51], [-2.16, 8.72, 16.2], [8.65, 7.43, 18.17], [-4.33, 10.49, 19.8], [-1.91, 8.86, 21.7], [4.32, 0.0, 6.63], [4.32, 2.5, 8.14], [6.47, 1.24, 10.44], [4.32, 0.0, 11.96], [4.32, 2.49, 14.51], [6.47, 1.25, 16.2], [-2.11, 11.14, 18.08], [2.89, 2.06, 20.31], [7.41, 3.17, 22.85], [2.16, 3.74, 6.63], [2.16, 6.24, 8.14], [4.31, 4.98, 10.44], [2.16, 3.74, 11.96], [2.16, 6.23, 14.51], [4.32, 4.98, 16.2], [2.11, 3.79, 18.01], [2.23, 6.96, 19.95], [4.15, 4.86, 21.88], [0.0, 7.48, 6.63], [0.01, 9.97, 8.14], [2.15, 8.72, 10.44], [0.0, 7.48, 11.96], [0.0, 9.97, 14.51], [2.16, 8.72, 16.2], [-0.02, 7.61, 18.23], [1.2, 11.08, 21.82], [4.33, 8.49, 22.94], [8.64, 0.0, 6.63], [8.64, 2.5, 8.14], [10.79, 1.24, 10.44], [8.63, 0.0, 11.96], [8.63, 2.49, 14.51], [10.79, 1.25, 16.2], [2.14, 11.18, 18.06], [8.53, 2.34, 19.8], [11.66, 1.59, 21.74], [6.48, 3.74, 6.63], [6.48, 6.24, 8.14], [8.63, 4.98, 10.44], [6.47, 3.74, 11.96], [6.47, 6.23, 14.51], [8.63, 4.98, 16.2], [6.5, 3.64, 18.26], [6.94, 6.43, 21.84], [-2.7, 4.88, 22.83], [4.32, 7.48, 6.63], [4.32, 9.97, 8.14], [6.47, 8.72, 10.44], [4.32, 7.48, 11.96], [4.32, 9.97, 14.51], [6.47, 8.72, 16.2], [4.41, 7.39, 18.07], [3.27, 9.69, 20.39], [-5.67, 10.11, 22.84], [4.06, 1.06, 36.66], [-4.35, 11.15, 36.65], [2.12, 2.18, 35.53], [0.82, 4.43, 35.53], [3.41, 4.43, 35.61], [2.27, 6.41, 34.61], [4.56, 2.45, 34.61], [4.36, 4.97, 33.26], [2.46, 3.88, 33.26], [2.55, 1.43, 33.23], [0.38, 5.18, 33.23], [4.55, 2.45, 31.87], [2.27, 6.4, 31.87], [3.41, 4.43, 31.0], [0.82, 4.43, 30.92], [2.12, 2.18, 30.92], [-4.36, 11.15, 29.89], [4.06, 1.06, 29.88], [4.05, 3.29, 28.85], [2.74, 5.55, 28.84], [1.44, 3.29, 28.75], [0.32, 5.29, 27.88], [2.61, 1.33, 27.88], [2.41, 3.86, 26.51], [4.38, 5.0, 26.56], [4.47, 2.53, 26.51], [2.28, 6.3, 26.5], [2.59, 1.3, 25.11], [0.3, 5.27, 25.12], [1.49, 3.31, 24.19], [2.87, 5.62, 24.21], [4.17, 3.38, 24.22], [-1.12, 5.55, 36.66], [9.89, 4.42, 36.65], [-3.06, 6.66, 35.53], [-4.36, 8.91, 35.53], [-1.77, 8.91, 35.61], [-2.91, 10.89, 34.61], [-0.62, 6.93, 34.61], [-0.82, 9.46, 33.26], [-2.72, 8.36, 33.26], [-2.63, 5.91, 33.23], [-4.79, 9.67, 33.23], [-0.62, 6.93, 31.87], [-2.91, 10.89, 31.87], [-1.76, 8.91, 31.0], [-4.36, 8.91, 30.92], [-3.06, 6.67, 30.92], [9.88, 4.43, 29.89], [-1.12, 5.55, 29.88], [-1.1, 7.78, 28.84], [-2.41, 10.05, 28.85], [-3.69, 7.8, 28.8], [-4.85, 9.77, 27.89], [-2.56, 5.81, 27.88], [-2.73, 8.36, 26.58], [-0.78, 9.49, 26.56], [-0.63, 7.05, 26.48], [-2.83, 10.82, 26.5], [-2.53, 5.88, 25.25], [-4.78, 9.75, 25.28], [-3.73, 7.77, 24.35], [-2.51, 10.0, 24.18], [-1.19, 7.76, 24.17], [6.65, 10.03, 36.66], [4.71, 8.91, 36.65], [4.71, 11.15, 35.53], [9.88, 2.19, 35.53], [-0.47, 2.18, 35.61], [-1.61, 4.16, 34.61], [0.67, 0.2, 34.61], [0.48, 2.73, 33.26], [11.53, 1.64, 33.26], [5.14, 10.4, 33.23], [9.45, 2.94, 33.23], [0.67, 0.2, 31.87], [-1.61, 4.16, 31.87], [-0.47, 2.18, 31.0], [9.88, 2.18, 30.92], [4.71, 11.15, 30.92], [4.71, 8.91, 29.89], [6.65, 10.03, 29.88], [0.17, 1.05, 28.83], [-1.14, 3.31, 28.82], [10.55, 1.07, 28.77], [9.39, 3.04, 27.89], [5.2, 10.29, 27.89], [11.48, 1.6, 26.47], [0.52, 2.76, 26.47], [0.6, 0.3, 26.48], [-1.57, 4.04, 26.47], [5.24, 10.24, 24.95], [9.36, 3.12, 24.95], [10.47, 1.04, 24.25], [-1.12, 3.23, 24.15], [0.11, 1.07, 24.18], [7.94, 3.31, 36.66], [6.0, 2.18, 36.65], [6.01, 4.42, 35.53], [4.7, 6.67, 35.53], [7.3, 6.67, 35.61], [6.16, 8.65, 34.61], [8.44, 4.69, 34.61], [8.25, 7.22, 33.26], [6.35, 6.12, 33.26], [6.44, 3.67, 33.23], [4.27, 7.43, 33.23], [8.44, 4.69, 31.87], [6.15, 8.65, 31.87], [7.3, 6.67, 31.0], [4.71, 6.67, 30.92], [6.0, 4.43, 30.92], [6.0, 2.18, 29.89], [7.94, 3.3, 29.88], [7.95, 5.53, 28.86], [6.64, 7.81, 28.86], [5.34, 5.54, 28.8], [4.22, 7.53, 27.9], [6.49, 3.58, 27.9], [6.33, 6.11, 26.6], [8.28, 7.23, 26.6], [8.4, 4.78, 26.5], [6.22, 8.57, 26.49], [6.44, 3.6, 25.27], [4.21, 7.45, 25.32], [5.41, 5.58, 24.34], [6.67, 7.79, 24.18], [7.94, 5.57, 24.2], [2.76, 7.79, 36.66], [0.83, 6.66, 36.65], [0.83, 8.9, 35.53], [-0.48, 11.16, 35.53], [2.12, 11.15, 35.61], [7.45, 1.92, 34.61], [3.26, 9.17, 34.61], [9.54, 0.49, 33.26], [1.17, 10.61, 33.26], [1.26, 8.15, 33.23], [5.56, 0.7, 33.23], [3.26, 9.17, 31.87], [7.45, 1.92, 31.87], [2.12, 11.16, 31.0], [-0.47, 11.15, 30.92], [0.83, 8.91, 30.92], [0.82, 6.67, 29.89], [2.76, 7.79, 29.88], [2.78, 10.03, 28.84], [7.95, 1.08, 28.85], [0.19, 10.05, 28.79], [5.5, 0.79, 27.89], [1.31, 8.06, 27.9], [1.12, 10.59, 26.53], [9.57, 0.52, 26.54], [3.2, 9.29, 26.51], [7.51, 1.84, 26.52], [1.34, 8.1, 25.13], [5.53, 0.79, 25.2], [0.13, 10.02, 24.27], [7.96, 1.02, 24.27], [2.69, 10.1, 24.23]], "largest_force_eV_per_A": 0.054}, "notes_on_the_results": {"warnings": ["Sb₂Te has few states at its Fermi level, which its faces, strain or doping can therefore move, and it's calculated without spin–orbit coupling. On this k-mesh its slab shows a gap of 0.16 eV, within which that level is unsure, and the standard errors allow half of it.", "The joined cell has rearranged, moving an atom of Te in Sb₂Te by 2.5 Å, and another search could end elsewhere.", "The crystals have begun to react or mix, and the values include that. These atoms have lost at least half of their shortest bonds to their own crystal, and are bonded to the other: 1 Te of Sb₂Te (from Sb to V) and 1 Sb of Sb₂Te (from Te to V)."]}, "run_times": ["structure search with the learned potential PET-MAD and D3 (241 atoms): 853 s on 16 vCPUs (AMD EPYC).", "r²SCAN+rVV10 relaxation of a slab in our DFT code, 7 runs (81 to 241 atoms): 73 to 3,318 s each on 16 vCPUs (Intel Xeon).", "r²SCAN+rVV10 single point of a slab in our DFT code, 5 runs (160 to 241 atoms): 189 to 926 s each on 60 vCPUs (AMD EPYC, Intel Xeon).", "r²SCAN+rVV10 single point of a slab in our DFT code, 2 runs (81 atoms): 98 to 195 s each on 16 vCPUs (Intel Xeon)."]}